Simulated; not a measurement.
{"series": "Core levels after adsorption of HNEt2 on Ru(0001)", "what_changes": "how the surface is ended", "about": "These values are gathered from the members' own records, and the series may have further members that aren't given here. A pair of members is compared in the methods that have both. The methods disagree on it if two put it in opposite orders, each by more than any stated margin, and it's otherwise too close to tell if one is within that margin. Signs are counted likewise. A percentage is null where the mean size is within the margin. Agreement between methods doesn't show that they're right.", "quantities": [{"quantity": "N 1s binding energy from the Fermi level, in eV", "methods_and_checks": ["Plane-wave PAW DFT in VASP 6.6.1, as the difference of total energies with and without a core hole, corrected on a surface for the hole's periodic images. Each functional takes the same structure, which r²SCAN+rVV10 in our DFT code relaxed, mostly from a learned potential's proposal. Each element's binding energies are tied to one measured line, so the functionals' agreement on their size shows little, and it's their changes between members that test them. The runs have a frozen core, and on our test molecules r²SCAN's 2p shifts of Al, Si, P and S were on average 6 to 7% larger than all-electron PySCF's, by up to 0.6 eV, and some metals' were off by as large a share or more. A small shift whose initial- and final-state parts nearly cancel can be off by a larger one. A member with unlike atoms of an element gives the sort that its note names. Unless the quantity names an element, that atom can be of another element from one member to the next, as the one that binds comes first. Outside metals each face has its own zero, its vacuum level, so a change of binding energy between faces includes that of their potentials, and spectra wouldn't show it as it stands. Members can differ in their site and coverage, and their own records have the known errors."], "members": [{"member": "bare Ru(0001)", "note": "1s of N in HNEt2, bonded to H and 2 C, and to Ru of the surface; its sort is unchecked against measurements", "r²SCAN": 399.61, "RPBE": 399.64, "PBEsol": 399.65}, {"member": "Ru(0001), with a quarter layer of O in hcp hollows (2×2)", "note": "1s of N in HNEt2, bonded to H and 2 C, and to Ru of the surface; its sort is unchecked against measurements", "r²SCAN": 399.25, "RPBE": 399.32, "PBEsol": 399.35}], "agreement": {"margin": 0.1, "all methods": {"on_each_member's_sign": {"agree": 2, "disagree": 0}, "on_each_pair's_order": {"agree": 1, "disagree": 0}}, "RPBE against r²SCAN": {"on_each_member's_sign": {"agree": 2, "disagree": 0}, "on_each_pair's_order": {"agree": 1, "disagree": 0}, "mean_difference": 0.05, "mean_absolute_difference_as_percent_of_the_mean_size": 0.0, "mean_absolute_difference_in_changes_between_members_as_percent_of_their_mean_size": 11.1}, "PBEsol against r²SCAN": {"on_each_member's_sign": {"agree": 2, "disagree": 0}, "on_each_pair's_order": {"agree": 1, "disagree": 0}, "mean_difference": 0.07, "mean_absolute_difference_as_percent_of_the_mean_size": 0.0, "mean_absolute_difference_in_changes_between_members_as_percent_of_their_mean_size": 16.7}}}, {"quantity": "shift from free HNEt2's N bonded to H and 2 C, in eV", "methods_and_checks": ["Plane-wave PAW DFT in VASP 6.6.1, as the difference of total energies with and without a core hole, corrected on a surface for the hole's periodic images. Each functional takes the same structure, which r²SCAN+rVV10 in our DFT code relaxed, mostly from a learned potential's proposal. Each element's binding energies are tied to one measured line, so the functionals' agreement on their size shows little, and it's their changes between members that test them. The runs have a frozen core, and on our test molecules r²SCAN's 2p shifts of Al, Si, P and S were on average 6 to 7% larger than all-electron PySCF's, by up to 0.6 eV, and some metals' were off by as large a share or more. A small shift whose initial- and final-state parts nearly cancel can be off by a larger one. A member with unlike atoms of an element gives the sort that its note names. Unless the quantity names an element, that atom can be of another element from one member to the next, as the one that binds comes first. Outside metals each face has its own zero, its vacuum level, so a change of binding energy between faces includes that of their potentials, and spectra wouldn't show it as it stands. Members can differ in their site and coverage, and their own records have the known errors."], "members": [{"member": "bare Ru(0001)", "note": "1s of N in HNEt2, bonded to H and 2 C, and to Ru of the surface; counted from free HNEt2's N bonded to H and 2 C; its sort is unchecked against measurements", "r²SCAN": 0.22, "RPBE": 0.1, "PBEsol": 0.29}, {"member": "Ru(0001), with a quarter layer of O in hcp hollows (2×2)", "note": "1s of N in HNEt2, bonded to H and 2 C, and to Ru of the surface; counted from free HNEt2's N bonded to H and 2 C; its sort is unchecked against measurements", "r²SCAN": 0.02, "RPBE": -0.06, "PBEsol": 0.11}], "agreement": {"margin": 0.1, "all methods": {"on_each_member's_sign": {"agree": 0, "disagree": 0, "too_close_to_tell": 2}, "on_each_pair's_order": {"agree": 1, "disagree": 0}}, "RPBE against r²SCAN": {"on_each_member's_sign": {"agree": 0, "disagree": 0, "too_close_to_tell": 2}, "on_each_pair's_order": {"agree": 1, "disagree": 0}, "mean_difference": -0.1, "mean_absolute_difference_as_percent_of_the_mean_size": 83.3, "mean_absolute_difference_in_changes_between_members_as_percent_of_their_mean_size": 20.0}, "PBEsol against r²SCAN": {"on_each_member's_sign": {"agree": 1, "disagree": 0, "too_close_to_tell": 1}, "on_each_pair's_order": {"agree": 1, "disagree": 0}, "mean_difference": 0.08, "mean_absolute_difference_as_percent_of_the_mean_size": 66.7, "mean_absolute_difference_in_changes_between_members_as_percent_of_their_mean_size": 10.0}}}, {"quantity": "C 1s binding energy from the Fermi level, in eV", "methods_and_checks": ["Plane-wave PAW DFT in VASP 6.6.1, as the difference of total energies with and without a core hole, corrected on a surface for the hole's periodic images. Each functional takes the same structure, which r²SCAN+rVV10 in our DFT code relaxed, mostly from a learned potential's proposal. Each element's binding energies are tied to one measured line, so the functionals' agreement on their size shows little, and it's their changes between members that test them. The runs have a frozen core, and on our test molecules r²SCAN's 2p shifts of Al, Si, P and S were on average 6 to 7% larger than all-electron PySCF's, by up to 0.6 eV, and some metals' were off by as large a share or more. A small shift whose initial- and final-state parts nearly cancel can be off by a larger one. A member with unlike atoms of an element gives the sort that its note names. Unless the quantity names an element, that atom can be of another element from one member to the next, as the one that binds comes first. Outside metals each face has its own zero, its vacuum level, so a change of binding energy between faces includes that of their potentials, and spectra wouldn't show it as it stands. Members can differ in their site and coverage, and their own records have the known errors."], "members": [{"member": "bare Ru(0001)", "note": "1s of C in HNEt2, bonded to 2 H, N and C; its sort is unchecked against measurements", "r²SCAN": 285.6, "RPBE": 285.57, "PBEsol": 285.5}, {"member": "Ru(0001), with a quarter layer of O in hcp hollows (2×2)", "note": "1s of C in HNEt2, bonded to 2 H, N and C; its sort is unchecked against measurements", "r²SCAN": 285.42, "RPBE": 285.46, "PBEsol": 285.39}], "agreement": {"margin": 0.1, "all methods": {"on_each_member's_sign": {"agree": 2, "disagree": 0}, "on_each_pair's_order": {"agree": 1, "disagree": 0}}, "RPBE against r²SCAN": {"on_each_member's_sign": {"agree": 2, "disagree": 0}, "on_each_pair's_order": {"agree": 1, "disagree": 0}, "mean_difference": 0.005, "mean_absolute_difference_as_percent_of_the_mean_size": 0.0, "mean_absolute_difference_in_changes_between_members_as_percent_of_their_mean_size": 38.9}, "PBEsol against r²SCAN": {"on_each_member's_sign": {"agree": 2, "disagree": 0}, "on_each_pair's_order": {"agree": 1, "disagree": 0}, "mean_difference": -0.065, "mean_absolute_difference_as_percent_of_the_mean_size": 0.0, "mean_absolute_difference_in_changes_between_members_as_percent_of_their_mean_size": 38.9}}}, {"quantity": "shift from free HNEt2's C bonded to 2 H, N and C, in eV", "methods_and_checks": ["Plane-wave PAW DFT in VASP 6.6.1, as the difference of total energies with and without a core hole, corrected on a surface for the hole's periodic images. Each functional takes the same structure, which r²SCAN+rVV10 in our DFT code relaxed, mostly from a learned potential's proposal. Each element's binding energies are tied to one measured line, so the functionals' agreement on their size shows little, and it's their changes between members that test them. The runs have a frozen core, and on our test molecules r²SCAN's 2p shifts of Al, Si, P and S were on average 6 to 7% larger than all-electron PySCF's, by up to 0.6 eV, and some metals' were off by as large a share or more. A small shift whose initial- and final-state parts nearly cancel can be off by a larger one. A member with unlike atoms of an element gives the sort that its note names. Unless the quantity names an element, that atom can be of another element from one member to the next, as the one that binds comes first. Outside metals each face has its own zero, its vacuum level, so a change of binding energy between faces includes that of their potentials, and spectra wouldn't show it as it stands. Members can differ in their site and coverage, and their own records have the known errors."], "members": [{"member": "bare Ru(0001)", "note": "1s of C in HNEt2, bonded to 2 H, N and C; counted from free HNEt2's C bonded to 2 H, N and C; its sort is unchecked against measurements", "r²SCAN": -0.6, "RPBE": -0.75, "PBEsol": -0.62}, {"member": "Ru(0001), with a quarter layer of O in hcp hollows (2×2)", "note": "1s of C in HNEt2, bonded to 2 H, N and C; counted from free HNEt2's C bonded to 2 H, N and C; its sort is unchecked against measurements", "r²SCAN": -0.61, "RPBE": -0.7, "PBEsol": -0.6}], "agreement": {"margin": 0.1, "all methods": {"on_each_member's_sign": {"agree": 2, "disagree": 0}, "on_each_pair's_order": {"agree": 0, "disagree": 0, "too_close_to_tell": 1}}, "RPBE against r²SCAN": {"on_each_member's_sign": {"agree": 2, "disagree": 0}, "on_each_pair's_order": {"agree": 0, "disagree": 0, "too_close_to_tell": 1}, "mean_difference": -0.12, "mean_absolute_difference_as_percent_of_the_mean_size": 19.8, "mean_absolute_difference_in_changes_between_members_as_percent_of_their_mean_size": null}, "PBEsol against r²SCAN": {"on_each_member's_sign": {"agree": 2, "disagree": 0}, "on_each_pair's_order": {"agree": 0, "disagree": 0, "too_close_to_tell": 1}, "mean_difference": -0.005, "mean_absolute_difference_as_percent_of_the_mean_size": 2.5, "mean_absolute_difference_in_changes_between_members_as_percent_of_their_mean_size": null}}}, {"quantity": "shift from free HNEt2's C bonded to 3 H and C, in eV", "methods_and_checks": ["Plane-wave PAW DFT in VASP 6.6.1, as the difference of total energies with and without a core hole, corrected on a surface for the hole's periodic images. Each functional takes the same structure, which r²SCAN+rVV10 in our DFT code relaxed, mostly from a learned potential's proposal. Each element's binding energies are tied to one measured line, so the functionals' agreement on their size shows little, and it's their changes between members that test them. The runs have a frozen core, and on our test molecules r²SCAN's 2p shifts of Al, Si, P and S were on average 6 to 7% larger than all-electron PySCF's, by up to 0.6 eV, and some metals' were off by as large a share or more. A small shift whose initial- and final-state parts nearly cancel can be off by a larger one. A member with unlike atoms of an element gives the sort that its note names. Unless the quantity names an element, that atom can be of another element from one member to the next, as the one that binds comes first. Outside metals each face has its own zero, its vacuum level, so a change of binding energy between faces includes that of their potentials, and spectra wouldn't show it as it stands. Members can differ in their site and coverage, and their own records have the known errors."], "members": [{"member": "bare Ru(0001)", "note": "1s of C in HNEt2, bonded to 3 H and C; counted from free HNEt2's C bonded to 3 H and C; its sort is unchecked against measurements", "r²SCAN": -0.78, "RPBE": -0.93, "PBEsol": -0.81}, {"member": "Ru(0001), with a quarter layer of O in hcp hollows (2×2)", "note": "1s of C in HNEt2, bonded to 3 H and C; counted from free HNEt2's C bonded to 3 H and C; its own record has a doubt; its sort is unchecked against measurements. With a hole in every cell the work function is under 2 eV, so the species probably draws too many electrons.", "r²SCAN": -0.71, "RPBE": -0.8, "PBEsol": -0.72}], "agreement": {"margin": 0.1, "all methods": {"on_each_member's_sign": {"agree": 2, "disagree": 0}, "on_each_pair's_order": {"agree": 0, "disagree": 0, "too_close_to_tell": 1}}, "RPBE against r²SCAN": {"on_each_member's_sign": {"agree": 2, "disagree": 0}, "on_each_pair's_order": {"agree": 0, "disagree": 0, "too_close_to_tell": 1}, "mean_difference": -0.12, "mean_absolute_difference_as_percent_of_the_mean_size": 16.1, "mean_absolute_difference_in_changes_between_members_as_percent_of_their_mean_size": null}, "PBEsol against r²SCAN": {"on_each_member's_sign": {"agree": 2, "disagree": 0}, "on_each_pair's_order": {"agree": 0, "disagree": 0, "too_close_to_tell": 1}, "mean_difference": -0.02, "mean_absolute_difference_as_percent_of_the_mean_size": 2.7, "mean_absolute_difference_in_changes_between_members_as_percent_of_their_mean_size": null}}}, {"quantity": "shift from the substrate's own line, of a surface atom that the species has changed, in eV", "methods_and_checks": ["Plane-wave PAW DFT in VASP 6.6.1, as the difference of total energies with and without a core hole, corrected on a surface for the hole's periodic images. Each functional takes the same structure, which r²SCAN+rVV10 in our DFT code relaxed, mostly from a learned potential's proposal. Each element's binding energies are tied to one measured line, so the functionals' agreement on their size shows little, and it's their changes between members that test them. The runs have a frozen core, and on our test molecules r²SCAN's 2p shifts of Al, Si, P and S were on average 6 to 7% larger than all-electron PySCF's, by up to 0.6 eV, and some metals' were off by as large a share or more. A small shift whose initial- and final-state parts nearly cancel can be off by a larger one. A member with unlike atoms of an element gives the sort that its note names. Unless the quantity names an element, that atom can be of another element from one member to the next, as the one that binds comes first. Outside metals each face has its own zero, its vacuum level, so a change of binding energy between faces includes that of their potentials, and spectra wouldn't show it as it stands. Members can differ in their site and coverage, and their own records have the known errors."], "members": [{"member": "bare Ru(0001)", "note": "3d5/2 of surface Ru bonded to 9 Ru, and to N of the species; its sort is unchecked against measurements", "r²SCAN": -0.18, "RPBE": -0.18, "PBEsol": -0.15}, {"member": "Ru(0001), with a quarter layer of O in hcp hollows (2×2)", "note": "3d5/2 of surface Ru bonded to 9 Ru, and to N of the species; its sort is unchecked against measurements", "r²SCAN": -0.34, "RPBE": -0.32, "PBEsol": -0.28}], "agreement": {"margin": 0.1, "all methods": {"on_each_member's_sign": {"agree": 2, "disagree": 0}, "on_each_pair's_order": {"agree": 1, "disagree": 0}}, "RPBE against r²SCAN": {"on_each_member's_sign": {"agree": 2, "disagree": 0}, "on_each_pair's_order": {"agree": 1, "disagree": 0}, "mean_difference": 0.01, "mean_absolute_difference_as_percent_of_the_mean_size": 3.8, "mean_absolute_difference_in_changes_between_members_as_percent_of_their_mean_size": 12.5}, "PBEsol against r²SCAN": {"on_each_member's_sign": {"agree": 2, "disagree": 0}, "on_each_pair's_order": {"agree": 1, "disagree": 0}, "mean_difference": 0.045, "mean_absolute_difference_as_percent_of_the_mean_size": 17.3, "mean_absolute_difference_in_changes_between_members_as_percent_of_their_mean_size": 18.7}}}]}